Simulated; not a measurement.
{"formula": "La2GeMoO8", "space_group": "I-4", "property": "refractive index and optical absorption", "method": {"name": "r²SCAN by independent particles, moved to HSE06's gap, without excitons, local fields, phonons or spin–orbit coupling", "program": "dft", "known_error": "In our tests on 54 crystals with direct gaps over 1.2 eV, it missed the refractive index measured below the gap by 3% on average, while Abbe numbers were about a quarter too high, and absorption near the edge was often only half the measured."}, "notes": ["r²SCAN misplaces the f levels of La, so the transitions from or to them are unreliable.", "The onsets share the error of HSE06's gap. In our tests on 25 oxides of early transition metals to which it gave 2 to 4 eV, HSE06 missed the measured gap, mostly an edge of absorption, by 0.4 eV on average, and was usually too wide.", "Coordinates of k are in the reciprocal axes of the conventional cell.", "The remaining notes are on the crystal's structure and ground state.", "The gap in r²SCAN is typically 20 to 30% too narrow, by our tests."], "values": {"refractive_index_at_long_wavelengths": 2.05, "electronic_permittivity": 4.22, "refractive_index_at_589_nm": 2.11, "refractive_index_at_589_nm_by_polarisation": {"across c": 2.13, "along c": 2.06}, "birefringence_at_long_wavelengths": 0.057, "birefringence_at_589_nm": 0.067, "abbe_number": 28, "onset_of_direct_absorption_at_1_per_μm_eV": 4.07, "onset_above_band_gap_eV": 0.15, "onset_of_direct_absorption_at_10_per_μm_eV": 4.15, "direct_absorption_at_589_nm_per_μm": 0, "efficiency_of_an_ideal_solar_cell_0.5_μm_thick_by_direct_absorption_percent": 0.0}, "structure": {"cell": {"a": 5.292, "c": 11.701}, "sites": [["La", "2a", 0, 0, 0], ["La", "2c", 0, 0.5, 0.25], ["Ge", "2b", 0, 0, 0.5], ["Mo", "2d", 0, 0.5, 0.75], ["O", "8g", 0.14, 0.2511, 0.8292], ["O", "8g", 0.1505, 0.7625, 0.4162]], "relaxed_in": "r²SCAN", "starting_structure": "a guess, made by putting other elements into another crystal's structure, and relaxing or resizing it with learned potentials"}, "ground_state": {"method": "r²SCAN", "program": "dft", "energy_above_hull_meV_per_atom": 0, "magnetic_order": "none"}, "notes_on_the_results": {"notes": ["Every transition is moved up by 1.09 eV, which makes the least direct gap 4.07 eV, as in HSE06. The band gap in HSE06 is 3.92 eV, and without phonons nothing is absorbed between the two.", "The transition across r²SCAN's least direct gap, at the zone-boundary point k = (0.5, 0.5, 0), is weak: its Kane energy 2|p|²/m is 0.13 eV, as a mean over polarisations (0.20 across c and 0.00 along c). The first transition at that point whose mean Kane energy is 1 eV or more lies 1.99 eV higher. But absorption is strong just above that gap, so the transition across the least direct gap doesn't describe the edge.", "The polarisations' onsets lie close together: their spread, from where one reaches 1 per μm to where all do, is 0.07 eV.", "Up to 11 eV, the mean ε₂, smoothed, has peaks of 1.5 at 5.0 eV, 4.7 at 6.3 eV and 6.8 at 9.4 eV."]}, "run_times": {"this_property": ["HSE06 single point with band energies (12 atoms, 75 k-points, bands at 7 k-points): 35 s on 16 vCPUs (AMD EPYC).", "r²SCAN single point with independent-particle optics, 2 runs (12 atoms, 128 k-points): 24 s (1 k-point for the optics, 49 empty bands) and 3.1 min (65 empty bands) on 4 vCPUs (AMD EPYC).", "Together these used 23 vCPU-minutes."]}}